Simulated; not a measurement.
{"formula": "BiGaF6", "space_group": "R-3", "property": "surface energy and band edges", "of": {"face": "(1 1 -2 0)", "termination": "F, with 2 F at 0.77 Å beneath it as cut"}, "method": {"name": "r²SCAN on a slab, with HSE06 for the band edges that are marked so", "program": "dft", "known_error": "In our tests on ten faces, ionisation energies were on average 0.4 eV off in HSE06 and 0.8 in r²SCAN, and up to 1.1 and 1.7 too low (MgO), and seven faces' affinities 0.3 and 0.4 eV off on average, and up to 0.9 and 1.2; the surface energy is untested."}, "notes": ["The cut isn't flat, but goes round some atoms.", "The cut breaks 9.1 Bi–F (2.28 Å) bonds per nm², for the two new faces together.", "The slab is bare and stoichiometric. A learned potential (PET-OMat) chose its cut and starting positions, from which r²SCAN relaxed it, with its middle held. A reconstruction may have been missed.", "The remaining notes are on the crystal's structure and ground state.", "Without spin–orbit coupling, the gap in r²SCAN of a compound of Pb, Bi or Po can be far wider than the real one, as it is in PbTe and Bi₂Te₃.", "With spin–orbit coupling a gap in r²SCAN is usually too narrow, so it needn't be nearer the real one than the gap without."], "caution": "Some of these results are doubtful; see the notes after them.", "values": {"surface_energy_J_per_m2": 0.5, "ionisation_energy_eV": 8.81, "electron_affinity_eV": 3.33, "ionisation_energy_hse06_eV": 9.51, "electron_affinity_hse06_eV": 3.07, "gap_at_face_eV": 5.48, "tensile_surface_stress_averaged_over_directions_N_per_m": 0.0, "outer_atoms_move_out_from_slab_middle_A": {"F": -0.75}}, "structure": {"cell": {"a": 5.265, "c": 14.529}, "sites": [["Bi", "3a", 0, 0, 0], ["Ga", "3b", 0, 0, 0.5], ["F", "18f", 0.0048, 0.2946, 0.5758]], "relaxed_in": "r²SCAN", "starting_structure": "a calculated one from the Alexandria database", "slab": {"atoms": 48, "thickness_A": 15.8, "surface_cell": {"a": 5.72, "b": 7.77, "gamma": 83.6}}}, "ground_state": {"method": "r²SCAN", "program": "dft", "energy_above_hull_meV_per_atom": 40, "magnetic_order": "none"}, "notes_on_the_results": {"notes": ["Relaxing moves F atoms by up to 1.5 Å, so the values are of a face that has rearranged, and may no longer end as it was cut.", "The surface stress isn't converged with thickness: a thinner slab gives 0.5 N/m.", "The values leave out spin–orbit coupling, which takes the crystal's gap from 5.48 to 4.74 eV, and can move both band edges.", "Another cut of this face, which the learned potential puts about as low or lower, wasn't calculated to the end or failed a check."]}, "run_times": {"this_property": ["The learned potential PET-OMat, first guess at the structure, which DFT may not use (8 atoms): 7 s on 4 vCPUs (Intel Xeon).", "The learned potential PET-OMat, screening and relaxations of candidate slabs, 3 runs (at most 128 atoms): from 63 s (1 face) to 11 min (14 faces) on 16 vCPUs (AMD EPYC), summing to 14 min.", "r²SCAN relaxation in a fixed cell, 6 runs (cell with vacuum): from 18 s (24 atoms, 12 k-points, 6 steps) to 49 s (32 atoms, 12 k-points, 10 steps) on 16 vCPUs (Intel Xeon), summing to 3.4 min.", "r²SCAN single point, 6 runs (cell with vacuum): from 12 s (24 atoms, 16 k-points) to 43 s (48 atoms, 12 k-points) on 16 vCPUs (Intel Xeon), summing to 2.4 min.", "r²SCAN single point, 5 runs: from 9 s (8 atoms, 112 k-points) to 33 s (32 atoms, 6 k-points, cell with vacuum) on 4 vCPUs (Intel Xeon), summing to 85 s.", "r²SCAN single point with band energies, 2 runs (cell with vacuum): 62 s (48 atoms, 12 k-points, bands at 29 k-points) and 70 s (40 atoms, 16 k-points, bands at 38 k-points) on 16 vCPUs (Intel Xeon).", "r²SCAN single point with band energies, 2 runs (8 atoms, bands at 1 k-point): 5 s (50 k-points) and 6 s (4×4×4 k-mesh) on 4 vCPUs (Intel Xeon).", "HSE06 single point with band energies (8 atoms, 50 k-points, bands at 2 k-points): 10 s on 16 vCPUs (AMD EPYC).", "HSE06 single point, 2 runs (cell with vacuum): 44 s (24 atoms, 9 k-points) and 90 s (32 atoms, 6 k-points) on 16 vCPUs (Intel Xeon).", "Together these used 6.5 vCPU-hours.", "These runs were for 4 cuts of its faces together."]}}